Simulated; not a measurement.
{"film": "amorphous In–Ga–Zn oxide (In:Ga:Zn = 1:3:6)", "defect": "one added H", "method": "Plane-wave PAW DFT in VASP 6.6.1, with the potentials In_d, Ga_d_GW, Zn, O and H, at 450 eV, in a periodic amorphous cell of about 72 metal atoms, made self-consistent at the one k-point (¼, ¼, ¼). Each run begins with a rough one in PBEsol, which in a charged cell gives a BRMIX warning, as it starts from neutral atoms. Every run is a single point at a structure that r²SCAN relaxed in our DFT code, in a cell that a learned potential had quenched. A defect's structure is a minimum from a search about one site. It needn't be the lowest there, nor its charge the stable one. The cell has one defect for about 100 O, and a uniform background cancels any charge. Its O are matched to the perfect film's by the least movement, which also names any vacant site, and a distance from the defect is from the nearest of that site and its H. r²SCAN and LAK are meta-GGAs, and HSE06 is a screened hybrid. A hyperfine coupling, as ESR or ENDOR sees it, is between the cell's one unpaired electron and a nucleus, with the atoms at rest, scalar relativity and no spin–orbit coupling. It has an isotropic (Fermi contact) part and a dipolar one, and its principal values include both. The core's polarisation is included for O, and left out for the metals. The nuclear g-factors are 5.586 for ¹H, −0.758 for ¹⁷O, 1.231 for ¹¹⁵In, 1.344 for ⁶⁹Ga and 0.350 for ⁶⁷Zn, from PySCF's table. An atom's spin is that within its own sphere, so the atoms' spins add up to less than one, and H's small sphere holds only about 37% of a neutral H atom's. The spread is the share of the atoms over which the spin lies, by the participation ratio of their spins' sizes. The pattern's standard deviation is that in field of all the ESR lines together, resolved splittings included, from the couplings of all the cell's In, Ga and H, taken as those isotopes, over all directions, at a g of 2 and in a much greater field. It isn't one line's width, and where one nucleus gives most of it, ESR may see separate lines. In, Ga and Zn count as bonded to O within 2.65, 2.35 and 2.5 Å, and to H within 2.45, 2.2 and 2.25, and H to O within 1.3.", "film's_making": "The film is modelled by 8 cubic, periodic and stoichiometric cells of 154 atoms, with no surface and no hydrogen of their own. A wider search can still find lower ones. A sputtered or ALD film isn't made so, and its structure may differ.", "known_errors": "Such a form is almost never the stable one, and many sites have none. Of about 2,100, 99% lay over the mean of the two neighbouring charges in HSE06, and a neutral H atom by 1.7 to 3.2 eV. In eight small radicals in r²SCAN, each element's largest principal values were on average within 3% of those of PySCF with all electrons. In another, whose spin lies in a p orbital of O, r²SCAN's isotropic part there was 50% too large, and HSE06's 4%. At a Zn with spin in its d shell, the core's term that is left out can exceed the isotropic coupling. In six defects' cells in r²SCAN, four k-points moved the largest isotropic coupling by at most 3%, though in three the gap closed, so a larger cell, which wasn't tried, might not hold the electron so. LAK's and HSE06's values are at r²SCAN's structure, and would differ at their own. No second code has repeated a film.", "lab_check": "Against the largest principal values at ten nuclei, of interstitial Zn in ZnSe, H in CaF₂, muonium in MgO and the radicals ZnH, GaO and InO, HSE06's median miss was 5%, with eight within 30%, which passes our bars of 15% and three quarters. r²SCAN's was 5%, and LAK's 6%. But the only Ga and In among them, in GaO and InO, were 46 and 68% too small in HSE06, 30 and 44% in r²SCAN, and 10 and 12% in LAK. We found no measured coupling of a vacancy, or in a film.", "series": "Hyperfine couplings: added H atoms in amorphous In–Ga–Zn oxide (In:Ga:Zn = 1:3:6)", "cell": {"name": "cell 2, site 124", "atoms_with_no_defect": "In7 Ga21 Zn42 O84", "side_Å": 12.38, "film's_density_g/cm³": 5.44}, "charge": "0", "hydrogen_is": "H on metal", "electrons": "one fewer than O²⁻, OH⁻, H⁻ and H₂ need, as with a neutral H atom or a hole on O", "spin's_spread": {"r²SCAN": 0.043, "LAK": 0.046, "HSE06": 0.033}, "atom_with_the_most_spin_in_its_sphere": {"r²SCAN": "H 154", "LAK": "H 154", "HSE06": "H 154"}, "nuclei,_which_are_any_H_and_the_atoms_with_the_most_spin_or_contact_density": [{"nucleus": "¹H of atom 154", "neighbours_(and_how_many_O_each_metal_has)": "Ga at 1.78 Å (5 O); nearest O at 2.40 and 2.46 Å", "spin_in_s,_p_and_d": {"r²SCAN": "0.236 0.001 0.000", "LAK": "0.229 0.000 0.000", "HSE06": "0.275 0.001 0.000"}, "isotropic_coupling_MHz": {"HSE06": 1040}, "principal_values_MHz": {"HSE06": [1035, 1038, 1046]}}, {"nucleus": "¹⁷O of atom 76", "neighbours_(and_how_many_O_each_metal_has)": "Zn at 1.91 Å (4 O), Zn at 1.97 Å (4 O), Ga at 2.00 Å (5 O), Zn at 2.35 Å (5 O)", "from_the_defect_Å": 2.4, "in_the_perfect_film": "Zn at 1.92 Å (4 O), Ga at 1.97 Å (5 O), Zn at 1.98 Å (4 O), Zn at 2.28 Å (5 O)", "moved_from_there_Å": 0.05, "spin_in_s,_p_and_d": {"r²SCAN": "0.002 0.125 0.000", "LAK": "0.003 0.137 0.000", "HSE06": "0.003 0.122 0.000"}, "isotropic_coupling_MHz": {"HSE06": -14.6}, "principal_values_MHz": {"HSE06": [8.7, 8.9, -61.6]}}, {"nucleus": "¹⁷O of atom 148", "neighbours_(and_how_many_O_each_metal_has)": "Ga at 1.79 Å (4 O), Zn at 1.97 Å (4 O), Zn at 1.97 Å (5 O)", "from_the_defect_Å": 2.46, "in_the_perfect_film": "Ga at 1.78 Å (4 O), Zn at 1.96 Å (5 O), Zn at 1.97 Å (4 O)", "moved_from_there_Å": 0.04, "spin_in_s,_p_and_d": {"r²SCAN": "0.001 0.059 0.000", "LAK": "0.002 0.063 0.000", "HSE06": "0.002 0.055 0.000"}, "isotropic_coupling_MHz": {"HSE06": -8.2}, "principal_values_MHz": {"HSE06": [2.5, 2.9, -29.9]}}, {"nucleus": "⁶⁹Ga of atom 9", "neighbours": "O at 1.90, 1.93, 1.97, 2.00 and 2.13 Å; H at 1.78 Å; nearest metal Ga at 2.75 Å", "from_the_defect_Å": 1.78, "in_the_perfect_film": "O at 1.88, 1.90, 1.92, 1.97 and 2.10 Å; nearest metal Ga at 2.71 Å", "moved_from_there_Å": 0.13, "spin_in_s,_p_and_d": {"r²SCAN": "-0.015 -0.001 0.033", "LAK": "-0.014 -0.003 0.033", "HSE06": "-0.015 0.004 0.035"}, "isotropic_coupling_MHz": {"HSE06": -300}, "principal_values_MHz": {"HSE06": [-259, -318, -322]}}, {"nucleus": "⁶⁷Zn of atom 36", "neighbours": "O at 1.92, 1.96, 1.97 and 1.98 Å; nearest metal Zn at 2.97 Å", "from_the_defect_Å": 4.26, "in_the_perfect_film": "O at 1.93, 1.96, 1.98 and 1.99 Å; nearest metal Zn at 2.97 Å", "moved_from_there_Å": 0.03, "spin_in_s,_p_and_d": {"r²SCAN": "-0.002 0.004 0.019", "LAK": "-0.002 0.004 0.022", "HSE06": "-0.001 0.004 0.009"}, "isotropic_coupling_MHz": {"HSE06": -6.4}, "principal_values_MHz": {"HSE06": [-2.6, -7.8, -8.8]}}, {"nucleus": "⁶⁹Ga of atom 11", "neighbours": "O at 1.79, 1.86, 1.88 and 1.88 Å; nearest metal Zn at 2.83 Å", "from_the_defect_Å": 2.54, "in_the_perfect_film": "O at 1.78, 1.86, 1.87 and 1.88 Å; nearest metal Zn at 2.82 Å", "moved_from_there_Å": 0.02, "spin_in_s,_p_and_d": {"r²SCAN": "-0.002 -0.003 0.001", "LAK": "-0.002 -0.004 0.001", "HSE06": "-0.002 -0.003 0.001"}, "isotropic_coupling_MHz": {"HSE06": -40.1}, "principal_values_MHz": {"HSE06": [-38.8, -40.2, -41.3]}}, {"nucleus": "⁶⁷Zn of atom 55", "neighbours": "O at 1.91, 1.96, 1.98 and 2.01 Å; nearest metal Zn at 2.86 Å", "from_the_defect_Å": 3.26, "in_the_perfect_film": "O at 1.92, 1.97, 1.98 and 2.03 Å; nearest metal Zn at 2.86 Å", "moved_from_there_Å": 0.03, "spin_in_s,_p_and_d": {"r²SCAN": "-0.002 -0.002 0.007", "LAK": "-0.002 -0.002 0.007", "HSE06": "-0.002 -0.001 0.003"}, "isotropic_coupling_MHz": {"HSE06": -6.4}, "principal_values_MHz": {"HSE06": [-5.7, -6.4, -7.1]}}], "ESR_pattern's_standard_deviation_mT": {"whole": {"r²SCAN": 20.2, "LAK": 19.5, "HSE06": 22.2}, "without_the_nucleus_that_adds_most": {"r²SCAN": 12.2, "LAK": 11.9, "HSE06": 12.2}}, "run_times": ["r²SCAN single point with spin, and hyperfine couplings, in VASP (155 atoms): 1,479 s on 16 vCPUs (Intel Xeon).", "LAK single point with spin, and hyperfine couplings, in VASP (155 atoms): 2,077 s on 16 vCPUs (AMD EPYC).", "HSE06 single point with spin, and hyperfine couplings, in VASP (155 atoms): 2,283 s on 32 vCPUs (AMD EPYC)."]}